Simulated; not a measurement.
{"formula": "Sr3TiO5", "space_group": "I4/mcm", "property": "surface energy and band edges", "of": {"face": "(1 1 1)", "termination": "half a plane of Sr2Ti2, with SrO3 at 0.47 Å beneath it as cut"}, "method": {"name": "r²SCAN on a slab, with HSE06 for the band edges that are marked so", "program": "dft", "known_error": "In our tests on ten faces, ionisation energies were on average 0.4 eV off in HSE06 and 0.8 in r²SCAN, and up to 1.1 and 1.7 too low (MgO), and seven faces' affinities 0.3 and 0.4 eV off on average, and up to 0.9 and 1.2; the surface energy is untested."}, "notes": ["The band edges are the crystal's own, and leave out the face's states in the gap.", "The cut leaves half of one plane on each side, and a face that ends in a whole plane can have very different values.", "The cut breaks 26.4 Sr–O (2.45 to 2.87 Å) and 1.6 Ti–O (1.80 Å) bonds per nm², for the two new faces together.", "The slab is bare and stoichiometric. A learned potential (PET-OMat) chose its cut and starting positions, from which r²SCAN relaxed it, with its middle held. A reconstruction may have been missed.", "The remaining notes are on the crystal's structure and ground state.", "In a wide-gap oxide of Ti, V, Nb, Ta, Mo or W, the gap in r²SCAN is typically 0 to 15% below the measured edge of absorption, by our tests."], "caution": "Some of these results are doubtful; see the notes after them.", "structure": {"cell": {"a": 6.897, "c": 11.448}, "sites": [["Sr", "4a", 0, 0, 0.25], ["Sr", "8h", 0.1791, 0.6791, 0], ["Ti", "4b", 0, 0.5, 0.25], ["O", "4c", 0, 0, 0], ["O", "16l", 0.1453, 0.6453, 0.3474]], "relaxed_in": "r²SCAN", "starting_structure": "a calculated one from the Alexandria database", "slab": {"atoms": 144, "thickness_A": 17.9, "surface_cell": {"a": 9.75, "b": 13.37, "gamma": 111.4}}}, "values": {"surface_energy_J_per_m2": null, "ionisation_energy_eV": 2.91, "electron_affinity_eV": -0.56, "ionisation_energy_hse06_eV": 3.56, "electron_affinity_hse06_eV": -1.04, "gap_at_face_eV": 1.22, "empty_surface_states_below_conduction_bottom_eV": 2.25, "tensile_surface_stress_averaged_over_directions_N_per_m": 0.1, "outer_atoms_move_out_from_slab_middle_A": {"Ti": 0.09, "Sr": -0.46}}, "ground_state": {"method": "r²SCAN", "program": "dft", "energy_above_hull_meV_per_atom": 64, "magnetic_order": "none"}, "notes_on_the_results": {"notes": ["Relaxed in a learned potential, the crystal would itself distort in this face's cell. That may have lowered the surface energy by up to 0.15 J/m², so it isn't given as a value. The slab's free planes may have distorted too, so its other values are less sure.", "Another cut of this face, which the learned potential puts about as low or lower, wasn't calculated to the end or failed a check."]}, "run_times": {"this_property": ["The learned potential PET-OMat, first guess at the structure, which DFT may not use (18 atoms): 18 s on 4 vCPUs (Intel Xeon).", "The learned potential PET-OMat, screening and relaxations of candidate slabs, 4 runs (at most 128 atoms): from 3.2 min (1 face) to 12 min (12 faces) on 16 vCPUs (AMD EPYC), summing to 25 min.", "r²SCAN relaxation in a fixed cell (90 atoms, 4 k-points, cell with vacuum, 7 steps): 5 s on one H100 GPU.", "r²SCAN relaxation in a fixed cell, 8 runs (cell with vacuum): from 18 s (54 atoms, 6 k-points, 7 steps) to 4.3 min (144 atoms, 4 k-points, 10 steps) on 16 vCPUs, summing to 12 min.", "r²SCAN single point, 4 runs: from 15 s (18 atoms, 45 k-points) to 3.9 min (90 atoms, 6 k-points, cell with vacuum) on 4 vCPUs (Intel Xeon), summing to 5.2 min.", "r²SCAN single point, 11 runs (cell with vacuum): from 11 s (90 atoms, 2 k-points) to 2.2 min (144 atoms, 6 k-points) on 16 vCPUs, summing to 7.7 min.", "r²SCAN single point with band energies, 4 runs (cell with vacuum): from 72 s (90 atoms, 9 k-points, bands at 13 k-points) to 3.6 min (144 atoms, 6 k-points, bands at 14 k-points) on 16 vCPUs, summing to 9.4 min.", "r²SCAN single point with band energies (18 atoms, 3×3×3 k-mesh, bands at 1 k-point): 9 s on 4 vCPUs (Intel Xeon).", "HSE06 single point with band energies (18 atoms, 3×3×3 k-mesh, bands at 2 k-points): 12 s on 16 vCPUs (AMD EPYC).", "HSE06 single point, 2 runs (cell with vacuum): 94 s (54 atoms, 4 k-points) and 99 s (90 atoms, 2 k-points) on 16 vCPUs (Intel Xeon).", "Together these used 16 vCPU-hours and 5 s of an H100.", "These runs were for 5 cuts of its faces together."]}}